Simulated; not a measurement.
{"formula": "RbIrH2Cl8", "space_group": "P-1", "property": "refractive index and optical absorption", "method": {"name": "r²SCAN+rVV10 by independent particles, moved to HSE06's gap, without excitons, local fields, phonons or spin–orbit coupling", "program": "dft", "known_error": "We have no test on magnets, and in our tests on 54 other crystals with direct gaps over 1.2 eV, it missed the refractive index measured below the gap by 3% on average."}, "notes": ["Spin–orbit coupling, which is left out, may change the gap and this spectrum.", "The onsets share the error of HSE06's gap. In our one test on a magnet of a 4d or 5d metal HSE06's gap was about 2 eV wider than the measured one, and in 44 magnetic insulators of 3d metals it missed by 0.7 eV on average.", "The remaining notes are on the crystal's structure and ground state.", "The ground state's two gaps alone don't show whether spin–orbit coupling has inverted the bands.", "Without a U, the gap in r²SCAN+rVV10 of a compound with moments on an open d shell can be several times too narrow.", "The magnetic orders were compared without spin–orbit coupling, which is strong on Ir, and can change which is lowest.", "r²SCAN+rVV10 can choose the wrong magnetic order, or give one to a crystal that really has none."], "caution": "Some of these results are doubtful; see the notes after them.", "structure": {"cell": {"a": 5.92, "b": 6.186, "c": 7.757, "alpha": 83.9, "beta": 77.21, "gamma": 79.31}, "sites": [["Rb", "1a", 0, 0, 0], ["Ir", "1f", 0.5, 0, 0.5], ["H", "2i", 0.3778, 0.4121, 0.1977], ["Cl", "2i", 0.1333, 0.1991, 0.5445], ["Cl", "2i", 0.2062, 0.456, 0.1102], ["Cl", "2i", 0.3522, 0.6954, 0.6544], ["Cl", "2i", 0.4531, 0.8888, 0.2351]], "relaxed_in": "r²SCAN+rVV10", "starting_structure": "a calculated one from the Alexandria database"}, "values": {"refractive_index_at_long_wavelengths": 2.43, "electronic_permittivity": 5.89, "refractive_index_at_589_nm": 1.97, "refractive_index_at_589_nm_by_polarisation": {"at 17° from b": 1.53, "at 27° from a": 2.09, "perpendicular to the ab plane": 2.37}, "birefringence_at_long_wavelengths": 0.59, "birefringence_at_589_nm": 0.845, "abbe_number": null, "onset_of_direct_absorption_at_1_per_μm_eV": 1.23, "onset_above_band_gap_eV": 0.02, "onset_of_direct_absorption_at_10_per_μm_eV": 1.23, "direct_absorption_at_589_nm_per_μm": 20, "efficiency_of_an_ideal_solar_cell_0.5_μm_thick_by_direct_absorption_percent": 31.7}, "ground_state": {"method": "r²SCAN+rVV10", "program": "dft", "energy_above_hull_meV_per_atom": 19, "magnetic_order": "antiferromagnetic"}, "notes_on_the_results": {"notes": ["Every transition is moved up by 0.98 eV, which makes the least direct gap 1.23 eV, as in HSE06. The band gap in HSE06 is 1.21 eV, and without phonons nothing is absorbed between the two.", "The transition across r²SCAN+rVV10's least direct gap is weak: its Kane energy 2|p|²/m is 0.02 eV, as a mean over polarisations. No transition at that point up to 3.0 eV higher has a mean Kane energy of 1 eV. But absorption is strong just above that gap, so the transition across the least direct gap doesn't describe the edge.", "The polarisations' onsets lie close together: their spread, from where one reaches 1 per μm to where all do, is 0.01 eV.", "Up to 8 eV, the mean ε₂, smoothed by 0.1 eV, has 5 peaks, of which the lowest in energy and the most prominent are 7.5 at 1.3 eV, 4.4 at 1.9 eV, 3.1 at 5.3 eV and 6.1 at 7.2 eV.", "Light of 589 nm lies above the direct gap, so the index there is the real part of a complex one, which we haven't tested and which can change fast with the wavelength. The mean index doesn't rise from 656 nm to 486, where it is 2.35 and 1.86, so it has no Abbe number.", "Sunlight (AM1.5G) offers 39.5 mA/cm² above the band gap of 1.21 eV, of which a film 500 nm thick on a mirror, with no reflection at its front, absorbs 37.7. With only the radiative loss of a perfect absorber with that gap, a film's efficiency would be 31.7%. That is as uncertain as the absorption near the edge.", "The shift exceeds the gap that it corrects, so the strength of the absorption near the edge is uncertain. Where that absorption is strong, the index is uncertain too, even at long wavelengths. In a magnet one shift for all transitions is crude, and those within an ion's own shell, which colour many such crystals, are missing. If p, d or f levels of Ir form a band edge, spin–orbit coupling mixes them, which can brighten a weak or forbidden transition, though not one that parity forbids.", "The remaining notes are on the crystal's structure and ground state.", "By the formula's charges, its Ir has four 5d electrons, and in an octahedron spin–orbit coupling usually leaves such an ion with no moment (J = 0). So the real crystal may well have no moments on Ir, and no order of them. In our tests K₂OsBr₆ and Ba₂YIrO₆ kept their moments even with the coupling, though both are really non-magnetic (Warzanowski et al., doi:10.1103/PhysRevB.108.125120, 2023; and Hammerath et al., arXiv:1707.06027, 2017)."]}, "run_times": {"this_property": ["HSE06 single point with band energies (24 atoms, 18 k-points, bands at 9 k-points, spin-polarised): 39 s on 32 vCPUs (AMD EPYC).", "r²SCAN+rVV10 single point with independent-particle optics (24 atoms, 168 k-points, 195 bands, k·p interpolation between the k-points, spin-polarised): 6.8 min on 16 vCPUs (Intel Xeon).", "r²SCAN+rVV10 single point with independent-particle optics (24 atoms, 168 k-points, 1 k-point for the optics, 40 empty bands, spin-polarised): 4.0 min on 16 vCPUs (Intel Xeon).", "Together these used 3.2 vCPU-hours."]}}